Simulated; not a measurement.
{"formula": "BaAg2S2", "space_group": "P-3m1", "property": "point defect", "of": {"defect": "interstitial Ag"}, "method": {"name": "r²SCAN supercell at one k-point, searched from several starting structures in PBEsol, corrected for its size, and set against HSE06's band edges", "program": "VASP 6.6.1, with our DFT code for the band edges and the permittivity, and pydefect 0.10.1 for the correction"}, "notes": ["Charges from +3 to −1 were calculated, in a supercell of 50 atoms whose images lie 10.5 Å apart. There, at one mean-value k-point, away from Γ, VASP relaxed twelve defect structures with PBEsol, and then, with r²SCAN, the best at each charge that the defect held. A relaxation stops, often at its first step in the second functional, once it is predicted to gain under 4 meV more in the first or 8 meV in the second, and that gain is counted. One that runs out of steps may have up to 50 meV left. The size correction (after Kumagai and Oba) uses a static permittivity of 13.4 to 15.9 by axis.", "Where Ag has a partly filled d or f shell, its levels are less sure, since r²SCAN misplaces such a shell.", "Only its likeliest places were calculated, so a lower one may have been missed. Only the nearest neighbours are listed, so longer bonds may be left out.", "The remaining notes are on the crystal's structure and ground state.", "A real form can lie above another if it is made at high pressure or temperature. DFT can also misrank two forms, as r²SCAN puts rutile above anatase, and hcp Co above bcc.", "r²SCAN puts Cu's and Ag's filled d levels too high, so such a compound's gap is typically 0.6 to 1.1 eV too narrow, and can close."], "caution": "The crystal's structure or ground state is in some doubt; see the notes after the results.", "structure": {"cell": {"a": 4.385, "c": 7.241}, "sites": [["Ag", "2d", "1/3", "2/3", 0.3764], ["Ba", "1a", 0, 0, 0], ["S", "2d", "1/3", "2/3", 0.7441]], "relaxed_in": "r²SCAN", "starting_structure": "a measured one from the Crystallography Open Database"}, "values": {"host_band_gap_eV": 1.97, "stable_charges": [1, 0], "transition_levels": [{"charges": "+1/0", "above_valence_band_eV": 1.95, "below_conduction_band_eV": 0.01, "kind": "shallow donor"}], "formation_energy_with_fermi_level_at_valence_band_top_eV": {"+1": -0.44, "0": 1.52, "-1": 3.84}, "formation_energy_with_fermi_level_in_mid_gap_eV": 0.55, "growth_for_these_energies": {"favours_the_defect": "most", "chemical_potentials_from_elements_at_0_K_eV": {"Ag": 0.0}, "in_equilibrium_with": ["the phases into which the crystal would decompose, in its place", "elemental Ag"]}, "opposite_growth": {"chemical_potentials_from_elements_at_0_K_eV": {"Ag": -0.11}, "in_equilibrium_with": ["the phases into which the crystal would decompose, in its place", "solid BaS from the Materials Project", "solid BaAg₈S₅ from the Materials Project", "solid Ba₂Ag₈S₇ from the Materials Project"], "adds_to_formation_energy_eV": 0.11}}, "ground_state": {"method": "r²SCAN", "program": "our DFT code", "energy_above_hull_meV_per_atom": 26, "magnetic_order": "none"}, "notes_on_the_results": {"notes": ["Aligned by the mean electrostatic potential, HSE06's valence-band top lies 0.47 eV below r²SCAN's, and its conduction-band bottom 0.19 eV above r²SCAN's, whose gap is 1.30 eV with the supercell's settings. Unless it is said below, a deep level stays put while those edges move, so its depth changes by that edge's shift.", "The level (+1/0) is shallow: no deeper state of its electron was found by a search that began in PBEsol, and a hydrogen-like model with a calculated band mass of 0.22 free-electron masses binds it by roughly 0.013 eV. No negative state was found to be stable in the gap (though the crossing (+1/−1) lies only 0.17 eV inside the conduction band).", "At a charge of +1, it has 6 Ag at 2.82 to 2.92 Å, 6 S at 2.83 to 3.26 Å and 2 Ba at 3.56 to 3.82 Å.", "At a charge of −1 it or the atoms near it can rearrange, but the best such structure that was found misses being stable by 0.36 eV where it comes nearest: it has 6 Ag at 2.79 Å, 6 S at 3.18 to 3.23 Å and 2 Ba at 3.59 Å.", "These energies put the crystal 7 meV per atom above its competing phases of other formulas, which is within the functional's error, so it is taken as level with them, which narrows the chemical potentials' range or fixes them.", "With the Fermi level less than 0.44 eV above the valence-band top its energy is below zero, so it would form until it had pushed the Fermi level back.", "The remaining notes are on the crystal's structure and ground state.", "The crystal lies 26 meV per atom above another structure of this formula, one from our own calculations in space group R-3."], "on_the_method": {"known_error": "This sort of defect wasn't checked systematically, but donors' levels deeper than 0.1 eV were 0.4 eV from measured ones on average, and anion vacancies' 0.6 eV; formation energies were 0.5 eV off for Schottky and Frenkel pairs, nearly all in halides, and a like calculation of neutral oxygen vacancies was 0.8 eV off."}}, "run_times": {"this_property": ["Our DFT code, r²SCAN single point (5 atoms, 108 k-points): 7 s on 4 vCPUs (Intel Xeon).", "Our DFT code, HSE06 single point (5 atoms, 144 k-points): 25 s on 16 vCPUs (Intel Xeon).", "Our DFT code, r²SCAN single point with band energies (5 atoms, 196 k-points, bands at 4 k-points): 9 s on 4 vCPUs (Intel Xeon).", "Our DFT code, r²SCAN DFPT Γ-point phonons, permittivity and Born charges with their ground state (5 atoms, 240 k-points, further k-points of its own for the field's response): 23 s on 16 vCPUs (AMD EPYC).", "pydefect, finite-size charge corrections, 11 runs: 1 to 3 s each on 4 vCPUs, summing to 26 s.", "Its runs, timed or not, include those on the perfect crystal, and any on an element, but not those behind its hull of competing phases."]}}